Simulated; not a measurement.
{"series": "Light impurities in W, between the sites", "what_changes": "the guest", "about": "These values are gathered from the members' own records, and the series may have further members that aren't given here. A pair of members is compared in the methods that have both. The methods disagree on it if two put it in opposite orders, each by more than any stated margin, and it's otherwise too close to tell if one is within that margin. Signs are counted likewise. A percentage is null where the mean size is within the margin. Agreement between methods doesn't show that they're right.", "quantities": [{"quantity": "the static solution energy from the guest's element, in eV", "methods_and_checks": [{"for": ["H"], "about": "Calculated in VASP, in an ideal crystal, at r²SCAN's structures, which began from learned potentials' searches. The other methods are single points. A check against measurements of hydrogen in metals met our marks for the heats of solution, solubilities and vacancies' binding or dissociation energies."}, {"for": ["He"], "about": "Calculated in VASP, in an ideal crystal, at r²SCAN's structures, which began from learned potentials' searches. The other methods are single points. A check against measurements of helium in metals had too few cases for a verdict."}, {"for": ["B", "C", "N", "O"], "about": "Calculated in VASP, in an ideal crystal, at r²SCAN's structures, which began from learned potentials' searches. The other methods are single points. A check against measurements of B, C, N or O in metals missed our marks for the heats of solution."}, {"for": ["F", "P", "S", "Cl", "Ar", "Br", "I"], "about": "Calculated in VASP, in an ideal crystal, at r²SCAN's structures, which began from learned potentials' searches. The other methods are single points. We found no sound measurement for this sort of guest and host, so these values are unchecked."}], "members": [{"member": "H", "note": "The guest's element is taken as H₂ gas.", "r²SCAN": 0.94, "r²SCAN+rVV10": 0.92, "PBEsol": 0.8, "RPBE": 1.05}, {"member": "He", "note": "The guest's element is taken as He gas.", "r²SCAN": 6.47, "r²SCAN+rVV10": 6.47, "PBEsol": 6.15, "RPBE": 6.51}, {"member": "B", "note": "The guest's element is taken as α-rhombohedral B.", "r²SCAN": 2.23, "r²SCAN+rVV10": 2.28, "PBEsol": 2.18, "RPBE": 2.03}, {"member": "C", "note": "The guest's element is taken as diamond, which is not its standard state.", "r²SCAN": 2.02, "r²SCAN+rVV10": 2.06, "PBEsol": 1.99, "RPBE": 1.86}, {"member": "N", "note": "The guest's element is taken as N₂ gas.", "r²SCAN": 1.5, "r²SCAN+rVV10": 1.39, "PBEsol": 1.15, "RPBE": 1.79}, {"member": "O", "note": "The guest's element is taken as O₂ gas.", "r²SCAN": 0.88, "r²SCAN+rVV10": 0.81, "PBEsol": 0.66, "RPBE": 1.21}, {"member": "F", "note": "The guest's element is taken as F₂ gas.", "r²SCAN": 2.87, "r²SCAN+rVV10": 2.84, "PBEsol": 2.92, "RPBE": 3.3}, {"member": "P", "note": "The guest's element is taken as P₂ gas, which is not its standard state.", "r²SCAN": 4.85, "r²SCAN+rVV10": 4.78, "PBEsol": 4.43, "RPBE": 4.79}, {"member": "S", "note": "The guest's element is taken as S₂ gas, which is not its standard state.", "r²SCAN": 5.49, "r²SCAN+rVV10": 5.4, "PBEsol": 4.86, "RPBE": 5.4}, {"member": "Cl", "note": "The guest's element is taken as Cl₂ gas.", "r²SCAN": 8.39, "r²SCAN+rVV10": 8.3, "PBEsol": 7.78, "RPBE": 8.31}, {"member": "Ar", "note": "The guest's element is taken as Ar gas. Its own record lists a doubt.", "r²SCAN": 15.41, "r²SCAN+rVV10": 15.33, "PBEsol": 14.47, "RPBE": 15.24}, {"member": "Br", "note": "The guest's element is taken as Br₂ gas, which is not its standard state. Its own record lists a doubt.", "r²SCAN": 11.46, "r²SCAN+rVV10": 11.4, "PBEsol": 10.66, "RPBE": 11.14}, {"member": "I", "note": "The guest's element is taken as I₂ gas, which is not its standard state. Its own record lists a doubt.", "r²SCAN": 14.73, "r²SCAN+rVV10": 14.67, "PBEsol": 13.75, "RPBE": 14.11}], "agreement": {"margin": 0.03, "all methods": {"on_each_member's_sign": {"agree": 13, "disagree": 0}, "on_each_pair's_order": {"agree": 77, "disagree": 1}}, "r²SCAN+rVV10 against r²SCAN": {"on_each_member's_sign": {"agree": 13, "disagree": 0}, "on_each_pair's_order": {"agree": 78, "disagree": 0}, "mean_difference": -0.0454, "mean_absolute_difference_as_percent_of_the_mean_size": 1.0, "mean_absolute_difference_in_changes_between_members_as_percent_of_their_mean_size": 1.0}, "PBEsol against r²SCAN": {"on_each_member's_sign": {"agree": 13, "disagree": 0}, "on_each_pair's_order": {"agree": 78, "disagree": 0}, "mean_difference": -0.418, "mean_absolute_difference_as_percent_of_the_mean_size": 7.2, "mean_absolute_difference_in_changes_between_members_as_percent_of_their_mean_size": 7.1}, "RPBE against r²SCAN": {"on_each_member's_sign": {"agree": 13, "disagree": 0}, "on_each_pair's_order": {"agree": 77, "disagree": 1}, "mean_difference": -0.0385, "mean_absolute_difference_as_percent_of_the_mean_size": 3.8, "mean_absolute_difference_in_changes_between_members_as_percent_of_their_mean_size": 5.7}}}, {"quantity": "the static migration barrier in the easiest direction, in eV", "methods_and_checks": [{"for": ["H"], "about": "Calculated in VASP, in an ideal crystal, at r²SCAN's structures, which began from learned potentials' searches. The other methods are single points. A check against measurements of hydrogen in metals missed our marks for the activation energies."}, {"for": ["He", "F", "P", "S", "Cl", "Ar", "I"], "about": "Calculated in VASP, in an ideal crystal, at r²SCAN's structures, which began from learned potentials' searches. The other methods are single points. We found no sound measurement for this sort of guest and host, so these values are unchecked."}, {"for": ["B", "C", "N", "O"], "about": "Calculated in VASP, in an ideal crystal, at r²SCAN's structures, which began from learned potentials' searches. The other methods are single points. A check against measurements of B, C, N or O in metals missed our marks for the diffusivities."}], "members": [{"member": "H", "r²SCAN": 0.22, "r²SCAN+rVV10": 0.22, "PBEsol": 0.21, "RPBE": 0.2}, {"member": "He", "note": "With vacancies in equilibrium, r²SCAN has only about 10^-9 of the guests as interstitials at 400 °C. Its own record lists a doubt.", "r²SCAN": 0.08, "r²SCAN+rVV10": 0.08, "PBEsol": 0.07, "RPBE": 0.06}, {"member": "B", "r²SCAN": 1.72, "r²SCAN+rVV10": 1.73, "PBEsol": 1.64, "RPBE": 1.59}, {"member": "C", "r²SCAN": 1.62, "r²SCAN+rVV10": 1.64, "PBEsol": 1.53, "RPBE": 1.47}, {"member": "N", "r²SCAN": 0.85, "r²SCAN+rVV10": 0.88, "PBEsol": 0.78, "RPBE": 0.72}, {"member": "O", "r²SCAN": 0.15, "r²SCAN+rVV10": 0.15, "PBEsol": 0.15, "RPBE": 0.17}, {"member": "F", "note": "With vacancies in equilibrium, r²SCAN has only about 10^-6 of the guests as interstitials at 400 °C.", "r²SCAN": 0.34, "r²SCAN+rVV10": 0.35, "PBEsol": 0.33, "RPBE": 0.32}, {"member": "P", "note": "With vacancies in equilibrium, r²SCAN has only about 10^-34 of the guests as interstitials at 400 °C. Its own record lists a doubt.", "r²SCAN": 0.4, "r²SCAN+rVV10": 0.4, "PBEsol": 0.35, "RPBE": 0.33}, {"member": "S", "note": "With vacancies in equilibrium, r²SCAN has only about 10^-27 of the guests as interstitials at 400 °C. Its own record lists a doubt.", "r²SCAN": 0.21, "r²SCAN+rVV10": 0.22, "PBEsol": 0.26, "RPBE": 0.19}, {"member": "Cl", "note": "With vacancies in equilibrium, r²SCAN has only about 10^-30 of the guests as interstitials at 400 °C.", "r²SCAN": 0.18, "r²SCAN+rVV10": 0.18, "PBEsol": 0.17, "RPBE": 0.18}, {"member": "Ar", "note": "With vacancies in equilibrium, r²SCAN has only about 10^-41 of the guests as interstitials at 400 °C. Its own record lists a doubt.", "r²SCAN": 0.31, "r²SCAN+rVV10": 0.3, "PBEsol": 0.27, "RPBE": 0.29}, {"member": "I", "note": "With vacancies in equilibrium, r²SCAN has only about 10^-70 of the guests as interstitials at 400 °C. Its own record lists a doubt.", "r²SCAN": 0.42, "r²SCAN+rVV10": 0.43, "PBEsol": 0.41, "RPBE": 0.4}], "agreement": {"margin": 0.03, "all methods": {"on_each_member's_sign": {"agree": 12, "disagree": 0}, "on_each_pair's_order": {"agree": 56, "disagree": 0}}, "r²SCAN+rVV10 against r²SCAN": {"on_each_member's_sign": {"agree": 12, "disagree": 0}, "on_each_pair's_order": {"agree": 61, "disagree": 0, "too_close_to_tell": 5}, "mean_difference": 0.00667, "mean_absolute_difference_as_percent_of_the_mean_size": 1.5, "mean_absolute_difference_in_changes_between_members_as_percent_of_their_mean_size": 2.1}, "PBEsol against r²SCAN": {"on_each_member's_sign": {"agree": 12, "disagree": 0}, "on_each_pair's_order": {"agree": 59, "disagree": 0, "too_close_to_tell": 7}, "mean_difference": -0.0275, "mean_absolute_difference_as_percent_of_the_mean_size": 6.6, "mean_absolute_difference_in_changes_between_members_as_percent_of_their_mean_size": 7.9}, "RPBE against r²SCAN": {"on_each_member's_sign": {"agree": 12, "disagree": 0}, "on_each_pair's_order": {"agree": 57, "disagree": 0, "too_close_to_tell": 9}, "mean_difference": -0.0483, "mean_absolute_difference_as_percent_of_the_mean_size": 9.5, "mean_absolute_difference_in_changes_between_members_as_percent_of_their_mean_size": 10.8}}}, {"quantity": "log₁₀ of a lone interstitial's diffusivity in m²/s, in the fastest direction at 400 °C, by transition-state theory with the guest's own vibrations", "methods_and_checks": [{"for": ["H"], "about": "Calculated in VASP, in an ideal crystal, at r²SCAN's structures, which began from learned potentials' searches. The other methods are single points. A check against measurements of hydrogen in metals missed our marks for the activation energies."}, {"for": ["He", "F", "P", "S", "Cl", "Ar", "I"], "about": "Calculated in VASP, in an ideal crystal, at r²SCAN's structures, which began from learned potentials' searches. The other methods are single points. We found no sound measurement for this sort of guest and host, so these values are unchecked."}, {"for": ["B", "C", "N", "O"], "about": "Calculated in VASP, in an ideal crystal, at r²SCAN's structures, which began from learned potentials' searches. The other methods are single points. A check against measurements of B, C, N or O in metals missed our marks for the diffusivities."}], "members": [{"member": "H", "r²SCAN": -8.3, "r²SCAN+rVV10": -8.3, "PBEsol": -8.3, "RPBE": -8.2}, {"member": "He", "note": "With vacancies in equilibrium, r²SCAN has only about 10^-9 of the guests as interstitials at 400 °C. Its own record lists a doubt.", "r²SCAN": -7.8, "r²SCAN+rVV10": -7.8, "PBEsol": -7.7, "RPBE": -7.6}, {"member": "B", "r²SCAN": -19.3, "r²SCAN+rVV10": -19.4, "PBEsol": -18.7, "RPBE": -18.4}, {"member": "C", "r²SCAN": -18.6, "r²SCAN+rVV10": -18.8, "PBEsol": -17.9, "RPBE": -17.5}, {"member": "N", "r²SCAN": -13.2, "r²SCAN+rVV10": -13.4, "PBEsol": -12.7, "RPBE": -12.3}, {"member": "O", "r²SCAN": -8.0, "r²SCAN+rVV10": -7.9, "PBEsol": -8.0, "RPBE": -8.1}, {"member": "F", "note": "With vacancies in equilibrium, r²SCAN has only about 10^-6 of the guests as interstitials at 400 °C.", "r²SCAN": -9.5, "r²SCAN+rVV10": -9.6, "PBEsol": -9.5, "RPBE": -9.3}, {"member": "P", "note": "With vacancies in equilibrium, r²SCAN has only about 10^-34 of the guests as interstitials at 400 °C. Its own record lists a doubt.", "r²SCAN": -10.3, "r²SCAN+rVV10": -10.3, "PBEsol": -9.9, "RPBE": -9.7}, {"member": "S", "note": "With vacancies in equilibrium, r²SCAN has only about 10^-27 of the guests as interstitials at 400 °C. Its own record lists a doubt.", "r²SCAN": -8.6, "r²SCAN+rVV10": -8.7, "PBEsol": -9.0, "RPBE": -8.5}, {"member": "Cl", "note": "With vacancies in equilibrium, r²SCAN has only about 10^-30 of the guests as interstitials at 400 °C.", "r²SCAN": -8.4, "r²SCAN+rVV10": -8.4, "PBEsol": -8.3, "RPBE": -8.4}, {"member": "Ar", "note": "With vacancies in equilibrium, r²SCAN has only about 10^-41 of the guests as interstitials at 400 °C. Its own record lists a doubt.", "r²SCAN": -9.4, "r²SCAN+rVV10": -9.4, "PBEsol": -9.2, "RPBE": -9.2}, {"member": "I", "note": "With vacancies in equilibrium, r²SCAN has only about 10^-70 of the guests as interstitials at 400 °C. Its own record lists a doubt.", "r²SCAN": -10.5, "r²SCAN+rVV10": -10.6, "PBEsol": -10.5, "RPBE": -10.4}], "agreement": {"margin": 0.3, "all methods": {"on_each_member's_sign": {"agree": 12, "disagree": 0}, "on_each_pair's_order": {"agree": 57, "disagree": 0, "too_close_to_tell": 9}}, "r²SCAN+rVV10 against r²SCAN": {"on_each_member's_sign": {"agree": 12, "disagree": 0}, "on_each_pair's_order": {"agree": 59, "disagree": 0, "too_close_to_tell": 7}, "mean_difference": -0.0583, "mean_absolute_difference_as_percent_of_the_mean_size": 0.7, "mean_absolute_difference_in_changes_between_members_as_percent_of_their_mean_size": 2.5}, "PBEsol against r²SCAN": {"on_each_member's_sign": {"agree": 12, "disagree": 0}, "on_each_pair's_order": {"agree": 57, "disagree": 0, "too_close_to_tell": 9}, "mean_difference": 0.183, "mean_absolute_difference_as_percent_of_the_mean_size": 2.3, "mean_absolute_difference_in_changes_between_members_as_percent_of_their_mean_size": 8.7}, "RPBE against r²SCAN": {"on_each_member's_sign": {"agree": 12, "disagree": 0}, "on_each_pair's_order": {"agree": 58, "disagree": 0, "too_close_to_tell": 8}, "mean_difference": 0.358, "mean_absolute_difference_as_percent_of_the_mean_size": 3.4, "mean_absolute_difference_in_changes_between_members_as_percent_of_their_mean_size": 10.9}}}]}